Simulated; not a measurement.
{"fragment": "Si", "formula": "Si", "face": "TaSi₂(10-12)", "about": "Part of a network of reactions for the thermal atomic layer deposition of TaSi2 on itself. The slab was cut from the crystal at rev-vdW-DF2's lattice (a = 4.800, c = 6.586 Å), and is 7.6 Å thick, with its lowest 52% of atoms held and Si outermost. In rev-vdW-DF2 it had the lowest surface energy of 24 endings of 6 low-index faces that aren't polar, each in its smallest cell, at chemical potentials midway between those of the film's equilibria with its two neighbouring solids. In rev-vdW-DF2's tests of this slab with Cl, CO and an adatom, a finer k-mesh than the energies' moved an energy of adsorption by up to 0.009 eV (0.6%), a wider cell (where the site was the same) by 0.01 eV (0.7%), and more held layers by 0.06 eV (3.8%), where the percentages are of those energies' mean size.", "method": "Plane-wave PAW DFT. rev-vdW-DF2 made the structures and vibrations, from starts that learned potentials proposed, and r²SCAN+rVV10, optB88-vdW and RPBE are single points on those structures. optB88-vdW is close kin to rev-vdW-DF2, so their agreement shows little, and RPBE has no dispersion, so it binds large fragments too weakly. A star marks what is adsorbed. Each fragment is alone in its cell on a clean face, where a film that grows is crowded and rough. Energies are electronic, with no zero-point energy unless they say so. The slab is Ta27Si60, with its lowest 45 atoms held, in a cell of 1.53 nm² by 22.5 Å, with a dipole correction. Its k-mesh is 2×2 shifted for structures and 3×3 shifted for energies, which are extrapolated from a Gaussian smearing of 0.2 eV. Each energy had a search for lower electronic states. rev-vdW-DF2's also tested for a magnet, and the other methods have spin only where it found one. Free molecules and solids were relaxed in rev-vdW-DF2 too, in cells and meshes of their own, and each method has one cutoff for them and the slab. Atoms count as bonded within 1.22 times the sum of their covalent radii plus 0.1 Å, and hollows of different stacking aren't told apart. Wavenumbers are with the slab held still, so by the reduced mass the stretch of a bond to one of its atoms is too low, by up to about half where that atom is much the lighter.", "search": "The learned potential PET-MAD relaxed 32 starts, which were made by docking it at random sites. Another learned potential relaxed 48 more starts. DFT relaxed 5 of the proposed structures.", "known_errors": ["Against 9 binding energies of H, O and small molecules on Ru, Rh and Ir, derived from measurements, the mean absolute error was 0.33 eV (29% of the mean size) in rev-vdW-DF2, 0.49 (43%) in r²SCAN+rVV10, 0.33 (29%) in optB88-vdW and 0.29 (25%) in RPBE. In rev-vdW-DF2, all of them were too strong. RPBE's error is mostly that of NH₃ and two alkanes, which it binds too weakly or not at all. In rev-vdW-DF2, 7 differences between them of over 0.2 eV (0.61 on average) were 25% off, and 100% had the right sign. So rev-vdW-DF2 missed our pass mark (0.2 eV and 25%, with differences under 50% off and 85% right in sign). Trends between faces are barely tested. No measured case had a halogen, a precursor or a large ligand, or was on Mo or a compound.", "No measured case had B, Si, P, a bare cluster or a C–C scission, and the error in an energy of formation grows with each atom.", "A random 75 early fragments were searched again, about three times as hard and from another seed. In rev-vdW-DF2 that found a state over 0.1 eV lower (3% of a mean formation energy) in 6 of them, by at most 0.8 eV. The larger ones among them had had about 50 to 65 starts on PET-MAD, where later ones have 112."], "formation_energy_eV": {"reaction": "SiH4(g) → Si* + 2 H2(g)", "rev-vdW-DF2": -0.34, "r²SCAN+rVV10": -0.26, "optB88-vdW": -0.26, "RPBE": -0.15, "range": "0.19 eV, 75% of their mean size (0.08 eV without RPBE)", "signs": "agree"}, "in_rev-vdW-DF2": {"bonded": "Si to 3 Si and 1 Ta", "bonds_to_the_slab_Å": {"Si1–Si(s)": [2.33, 2.42, 2.51], "Si1–Ta(s)": [2.86]}, "bader_charge_e": 0.05, "work_function_eV": {"clean": 4.94, "with_it": 5.01}, "d_band_centre_of_the_bonded_atoms_when_clean_eV": 0.57, "largest_move_of_a_slab_atom_Å": 0.52, "wavenumbers_cm-1": "205 250 295", "poses_and_their_eV_above_it_on_the_structures_mesh": [["Si to 3 Si and 1 Ta", 0.0], ["Si to 4 Si and 2 Ta", 0.27], ["Si to 1 Si and 2 Ta", 0.3], ["Si to 1 Si and 2 Ta", 0.35], ["Si to 2 Si and 2 Ta", 0.37]], "structure_Å": "Si1 0.00 0.00 0.97; Ta(s) 0.96 0.71 -1.63; Si(s) -1.63 -0.49 -0.63; Si(s) 1.57 -1.49 -0.30; Si(s) -0.46 2.22 0.11"}, "run_times": ["a search for a fragment's poses with the learned potential PET-MAD (88 atoms): 57 s on 16 vCPUs (AMD EPYC).", "relaxations with a learned potential, and not DFT (88 atoms): 4 s on one shared H100.", "rev-vdW-DF2 relaxation of a slab, 6 runs (87 to 88 atoms): 36 to 63 s each on 16 vCPUs (AMD EPYC).", "rev-vdW-DF2 single point on a slab, with a search for lower electronic states, 3 runs (87 to 88 atoms): 24 to 301 s each on 16 vCPUs (AMD EPYC).", "r²SCAN+rVV10 single point on a slab, with a search for lower electronic states, 2 runs (87 to 88 atoms): 109 to 127 s each on 16 vCPUs (AMD EPYC).", "optB88-vdW single point on a slab, with a search for lower electronic states, 2 runs (87 to 88 atoms): 45 to 46 s each on 16 vCPUs (AMD EPYC).", "RPBE single point on a slab, with a search for lower electronic states, 2 runs (87 to 88 atoms): 36 to 39 s each on 16 vCPUs (AMD EPYC).", "rev-vdW-DF2 force constants of an adsorbate by finite differences in the DFT code (88 atoms): 83 s on 16 vCPUs (AMD EPYC)."]}